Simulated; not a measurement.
{"property": "hyperfine couplings of a paramagnetic defect, as ESR and ENDOR would see them", "host": "quartz-type GeO₂", "formula": "GeO2", "defect": "Al on a site of Ge next to a vacancy of O", "symbol": "Al_Ge–v_O", "charge": 0, "spin_S": "1/2", "method": "Every coupling is calculated by DFT, and not measured, in the plane-wave PAW program VASP 6.6.1 (a patched build), with the tensors as in Szász, Hornos, Marsman and Gali (Phys. Rev. B 88, 075202). Each is under its method's name: the screened hybrid HSE06; DD-PBE0, an unscreened hybrid with a share of 1/ε∞ = 0.339 of exact exchange (with ε∞ from r²SCAN in our DFT code); the meta-GGA r²SCAN; or the GGA PBEsol. With less exact exchange a trapped carrier tends to spread further. The cell has 126 sites, on r²SCAN's lattice from our DFT code, with the Γ point alone, a cutoff of 400 eV and the PAW files Al_GW, Ge_d_GW and O. The starting structure and the spin came from an earlier search over sites, shapes and spins, in r²SCAN and HSE06 in our DFT code. HSE06 relaxed it at that spin, aiming at forces under 0.05 eV/Å. Each method was then made self-consistent at that one structure and spin, from HSE06's orbitals. The contact term includes VASP's perturbative term for the core's polarisation at O, which VASP finds with a GGA's potential in every method. It leaves out the frozen core's polarisation at Al and Ge. The calculation is scalar-relativistic, with no spin–orbit coupling, and so has no g shift and no orbital term. It has no vibrations either. Nuclear spins, moments and abundances are from EasySpin's table, after Stone (IAEA INDC(NDS)-0658 and 0650).", "lab_check": "For nuclei other than transition-metal guests' own, the method passed its check against 73 measured couplings of 45 centres: HSE06's median error in a coupling's size was 7%, with 65 within 30%. DD-PBE0's was 7%, r²SCAN's 10% and PBEsol's 19%. HSE06's median error in 16 measured quadrupole couplings' sizes was 8%, and 58 of 71 centres had the point group of their source's model. Signs weren't checked, and many of the measured values were read from abstracts or from others' tables. Another 8 measured centres have no finished calculation.", "known_error": "In tests in HSE06 on a few centres, the largest coupling of the atom with the most spin changed by up to 7% in a cell twice as large (5 centres, in SiC, AlN, Si₃N₄ and HfO₂), by up to 3% with a higher cutoff and finer grids (9 centres), and by under 1% when relaxed further (10). In the first two of those tests, weaker couplings changed by up to 11% and 6%. All of those were at the Γ point. For five more centres in smaller cells of InGaZnO₄, In₂O₃ and ZnO, three of them at a mean-value point, the higher cutoff and finer grids changed none by over 4%. In narrower gaps the spin reaches further, and the errors are larger: for Se⁺ in Si, in PBEsol, 512 sites on a mesh changed the nearest Si's coupling by about 20%, and a weaker one by over a factor of two. Each PAW file was tested on a few small radicals or free ions, against all-electron X2C in PySCF in the same functional, with the coupling's operator by our own code. Each isotope below has VASP's error in a for the worst test with s-like spin, and for the worst with pure p or d spin, whose a comes from polarisation alone, where there was such a test. Those errors are percentages of the all-electron HSE06 value, and a positive one lies on the side away from zero. With p or d spin, much of r²SCAN's and PBEsol's difference from HSE06 in a is this error in the core's treatment, so b and the atoms' spins compare the functionals more fairly. The field gradients weren't tested in that way. Quadrupole couplings of B, Zn, Ga, Ge and In may be somewhat off. Searching 61 defects again, with three times the random moves, found a lower state at 7 of their 183 stable charges (4%).", "definitions": "Couplings are for H = S·A·I, with the state's whole spin S, and include the sign of the isotope's magnetic moment. The isotropic part a is the contact term. The axial part b is half of the dipolar principal value of largest size, so an axial tensor has a + 2b along its axis and a − b across it. At g = 2, 28.0 MHz splits a line by 1 mT. Vzz is the electric field gradient's principal value of largest size, and η is |Vxx − Vyy|/|Vzz|. In the methods other than HSE06, b and Vzz are from the principal values whose axes lie nearest to HSE06's. An atom's spin is the net spin, in electrons, of all the space that is nearer to it than to any other atom, so a vacancy's is shared among its neighbours. The parts by angular momentum are those within its PAW sphere, which misses much of a diffuse orbital and can take in some of a neighbour's. Places are in Å from the defect's middle. They and the axes are in the Cartesian frame of the primitive cell below. A small v is a vacancy.", "notes": ["The quadrupole coupling of Al may be somewhat too small, through its PAW file."], "structure_in_HSE06": {"in_words": "One Al lies between the sites, with 4 O at 1.69 to 1.97 Å. A 2-fold site of O is empty, 3.02 Å from the Al. A 4-fold site of Ge is empty, 1.28 Å from the Al. The two empty sites are 1.75 Å apart.", "atoms_as_element_x_y_z_spin": ["Al 0.83 -0.49 -1.06 0.00", "Ge -2.40 0.34 1.73 0.62", "O 1.80 -0.46 0.34 0.00", "O -0.34 -1.73 -0.97 0.00", "O 0.07 0.94 -1.61 0.01", "O 2.24 -0.72 -2.42 0.00"]}, "spin_on_all_atoms_by_element": {"HSE06": {"Al": 0.0, "Ge": 0.64, "O": 0.36}, "DD-PBE0": {"Al": 0.0, "Ge": 0.65, "O": 0.34}, "r²SCAN": {"Al": 0.0, "Ge": 0.63, "O": 0.37}, "PBEsol": {"Al": 0.0, "Ge": 0.59, "O": 0.4}}, "isotopes": {"²⁷Al": {"I": "5/2", "γ/2π_MHz/T": 11.103, "Q_barn": 0.1466, "natural_abundance_percent": 100.0, "tests_on_radicals": {"with s-like spin": {"all_electron_a_in_HSE06_MHz": 640, "VASP's_error_percent": {"HSE06": -1, "r²SCAN": -5, "PBEsol": 0}}, "with pure p spin": {"all_electron_a_in_HSE06_MHz": -118, "VASP's_error_percent": {"HSE06": 4, "r²SCAN": 11, "PBEsol": -4}}, "VASP's_error_in_b_in_HSE06_percent": 0}}, "⁷³Ge": {"I": "9/2", "γ/2π_MHz/T": -1.49, "Q_barn": -0.19, "natural_abundance_percent": 7.73, "tests_on_radicals": {"with s-like spin": {"all_electron_a_in_HSE06_MHz": -209, "VASP's_error_percent": {"HSE06": -3, "r²SCAN": -4, "PBEsol": 0}}, "with pure p spin": {"all_electron_a_in_HSE06_MHz": -60.2, "VASP's_error_percent": {"HSE06": -12, "r²SCAN": -18, "PBEsol": 1}}, "VASP's_error_in_b_in_HSE06_percent": -1}}, "¹⁷O": {"I": "5/2", "γ/2π_MHz/T": -5.774, "Q_barn": -0.0256, "natural_abundance_percent": 0.038, "tests_on_radicals": {"with s-like spin": {"all_electron_a_in_HSE06_MHz": -275, "VASP's_error_percent": {"HSE06": 3, "r²SCAN": 15, "PBEsol": 6}}, "with pure p spin": {"all_electron_a_in_HSE06_MHz": -58.8, "VASP's_error_percent": {"HSE06": 5, "r²SCAN": 69, "PBEsol": 19}}, "VASP's_error_in_b_in_HSE06_percent": 2}}}, "about_the_shells": "No symmetry was imposed on the runs. The approximate point group has those of the crystal's operations that keep the nearby atoms within 0.07 Å (0.2 Å in a flexible network, if its bonds match), and the main spins and their couplings within 15%, in HSE06 or on a mesh if one was run. Spins and tensors are averaged over it, since the supercell and its k-point often have less symmetry than the defect. Where they split like nuclei by more than that, the group found is too low. A shell is the nuclei of one element that lie about as far from the defect's middle and whose principal values match within about 5% of the largest, by symmetry or by chance. Its values are their mean, and its place, neighbours and axis are those of one of them. Only the defect's own atoms, those with the most spin and the most strongly coupled are given, and none that lies nearly as close to the defect's image in the next cell. The values are for one frozen structure, whose spin can be gathered on fewer atoms than ESR finds. A real centre that hops or tunnels between like distortions shows their average, and one on another of the host's sites may differ.", "approximate_point_group": "C1", "shells": [{"nucleus": "²⁷Al", "count": 1, "role": "the defect's own", "place_Å": "0.83 -0.49 -1.06", "from_the_nearest_atom_with_the_most_spin_Å": 4.35, "neighbours": "4 O at 1.69 to 1.97 Å", "spin_on_each_atom": {"HSE06": 0.001, "DD-PBE0": 0.001, "r²SCAN": 0.001, "PBEsol": 0.002}, "isotropic_a_MHz": {"HSE06": -0.23, "DD-PBE0": -0.27, "r²SCAN": -0.1, "PBEsol": -0.02}, "axial_b_MHz": {"HSE06": 0.3, "DD-PBE0": 0.3, "r²SCAN": 0.3, "PBEsol": 0.3}, "principal_values_in_HSE06_MHz": [-0.55, -0.53, 0.37], "axis_of_b_in_HSE06": "0.69 -0.24 -0.68", "quadrupole_coupling_eQVzz/h_MHz": {"HSE06": 17.4, "DD-PBE0": 17.6, "r²SCAN": 16.6, "PBEsol": 16.6}, "η_in_HSE06": 0.15}, {"nucleus": "⁷³Ge", "count": 1, "role": "the one with the most spin in HSE06", "place_Å": "-2.40 0.34 1.73", "neighbours": "3 O at 1.76 to 1.78 Å", "spin_on_each_atom": {"HSE06": 0.619, "DD-PBE0": 0.632, "r²SCAN": 0.601, "PBEsol": 0.562}, "spin_in_its_sphere_in_HSE06": {"s": 0.185, "p": 0.19, "d": 0.008}, "isotropic_a_MHz": {"HSE06": -645, "DD-PBE0": -660, "r²SCAN": -628, "PBEsol": -597}, "axial_b_MHz": {"HSE06": -22.3, "DD-PBE0": -23.1, "r²SCAN": -21.5, "PBEsol": -19.4}, "principal_values_in_HSE06_MHz": [-690, -623, -622], "axis_of_b_in_HSE06": "0.95 0.15 -0.28", "quadrupole_coupling_eQVzz/h_MHz": {"HSE06": -9.47, "DD-PBE0": -10.0, "r²SCAN": -9.35, "PBEsol": -8.02}, "η_in_HSE06": 0.71}, {"nucleus": "¹⁷O", "count": 1, "place_Å": "-3.30 -0.34 0.37", "from_the_nearest_atom_with_the_most_spin_Å": 1.77, "neighbours": "2 Ge at 1.73 to 1.77 Å", "spin_on_each_atom": {"HSE06": 0.082, "DD-PBE0": 0.08, "r²SCAN": 0.083, "PBEsol": 0.088}, "spin_in_its_sphere_in_HSE06": {"s": 0.012, "p": 0.058}, "isotropic_a_MHz": {"HSE06": -104, "DD-PBE0": -104, "r²SCAN": -108, "PBEsol": -104}, "core's_part_of_a_in_HSE06_MHz": 7.93, "axial_b_MHz": {"HSE06": -12.4, "DD-PBE0": -12.3, "r²SCAN": -12.8, "PBEsol": -12.6}, "principal_values_in_HSE06_MHz": [-129, -91.6, -91.0], "axis_of_b_in_HSE06": "0.71 0.58 0.39", "quadrupole_coupling_eQVzz/h_MHz": {"HSE06": -7.99, "DD-PBE0": -8.01, "r²SCAN": -7.77, "PBEsol": -7.79}, "η_in_HSE06": 0.46}, {"nucleus": "¹⁷O", "count": 1, "place_Å": "-3.20 1.83 2.23", "from_the_nearest_atom_with_the_most_spin_Å": 1.76, "neighbours": "2 Ge at 1.74 to 1.76 Å", "spin_on_each_atom": {"HSE06": 0.075, "DD-PBE0": 0.074, "r²SCAN": 0.077, "PBEsol": 0.082}, "spin_in_its_sphere_in_HSE06": {"s": 0.009, "p": 0.056}, "isotropic_a_MHz": {"HSE06": -79.7, "DD-PBE0": -81.3, "r²SCAN": -81.7, "PBEsol": -76.0}, "core's_part_of_a_in_HSE06_MHz": 8.21, "axial_b_MHz": {"HSE06": -12.2, "DD-PBE0": -12.0, "r²SCAN": -12.8, "PBEsol": -12.6}, "principal_values_in_HSE06_MHz": [-104, -67.7, -67.2], "axis_of_b_in_HSE06": "0.87 -0.49 -0.06", "quadrupole_coupling_eQVzz/h_MHz": {"HSE06": -7.79, "DD-PBE0": -7.83, "r²SCAN": -7.56, "PBEsol": -7.54}, "η_in_HSE06": 0.43}, {"nucleus": "¹⁷O", "count": 1, "place_Å": "-2.65 -0.73 3.12", "from_the_nearest_atom_with_the_most_spin_Å": 1.78, "neighbours": "2 Ge at 1.74 to 1.78 Å", "spin_on_each_atom": {"HSE06": 0.123, "DD-PBE0": 0.12, "r²SCAN": 0.127, "PBEsol": 0.132}, "spin_in_its_sphere_in_HSE06": {"s": 0.004, "p": 0.107}, "isotropic_a_MHz": {"HSE06": -28.6, "DD-PBE0": -31.0, "r²SCAN": -33.0, "PBEsol": -23.4}, "core's_part_of_a_in_HSE06_MHz": 18.3, "axial_b_MHz": {"HSE06": -22.1, "DD-PBE0": -21.8, "r²SCAN": -22.7, "PBEsol": -22.2}, "principal_values_in_HSE06_MHz": [-72.8, -6.98, -6.07], "axis_of_b_in_HSE06": "0.67 0.38 -0.64", "quadrupole_coupling_eQVzz/h_MHz": {"HSE06": -6.69, "DD-PBE0": -6.75, "r²SCAN": -6.42, "PBEsol": -6.4}, "η_in_HSE06": 0.9}, {"nucleus": "⁷³Ge", "count": 1, "place_Å": "-4.93 -0.07 -0.14", "from_the_nearest_atom_with_the_most_spin_Å": 3.17, "neighbours": "4 O at 1.73 to 1.75 Å", "spin_on_each_atom": {"HSE06": 0.013, "DD-PBE0": 0.012, "r²SCAN": 0.013, "PBEsol": 0.015}, "spin_in_its_sphere_in_HSE06": {"s": 0.007, "p": 0.008, "d": 0.001}, "isotropic_a_MHz": {"HSE06": -23.6, "DD-PBE0": -22.0, "r²SCAN": -26.7, "PBEsol": -29.8}, "axial_b_MHz": {"HSE06": -1.1, "DD-PBE0": -1.09, "r²SCAN": -1.11, "PBEsol": -1.09}, "principal_values_in_HSE06_MHz": [-25.9, -22.6, -22.5], "axis_of_b_in_HSE06": "0.89 -0.36 0.28", "quadrupole_coupling_eQVzz/h_MHz": {"HSE06": 10.1, "DD-PBE0": 10.6, "r²SCAN": 9.33, "PBEsol": 8.55}, "η_in_HSE06": 0.53}, {"nucleus": "¹⁷O", "count": 1, "place_Å": "-5.59 -1.59 -0.68", "from_the_nearest_atom_with_the_most_spin_Å": 4.43, "neighbours": "2 Ge at 1.74 Å", "spin_on_each_atom": {"HSE06": 0.006, "DD-PBE0": 0.006, "r²SCAN": 0.007, "PBEsol": 0.009}, "spin_in_its_sphere_in_HSE06": {"s": 0.001, "p": 0.005}, "isotropic_a_MHz": {"HSE06": -7.62, "DD-PBE0": -6.97, "r²SCAN": -9.24, "PBEsol": -10.6}, "core's_part_of_a_in_HSE06_MHz": 0.64, "axial_b_MHz": {"HSE06": -1.03, "DD-PBE0": -0.95, "r²SCAN": -1.18, "PBEsol": -1.32}, "principal_values_in_HSE06_MHz": [-9.68, -6.63, -6.55], "axis_of_b_in_HSE06": "0.80 0.58 0.17", "quadrupole_coupling_eQVzz/h_MHz": {"HSE06": -7.64, "DD-PBE0": -7.67, "r²SCAN": -7.39, "PBEsol": -7.42}, "η_in_HSE06": 0.56}, {"nucleus": "¹⁷O", "count": 1, "place_Å": "-0.14 0.96 4.08", "from_the_nearest_atom_with_the_most_spin_Å": 3.32, "neighbours": "2 Ge at 1.74 to 1.75 Å", "spin_on_each_atom": {"HSE06": 0.013, "DD-PBE0": 0.013, "r²SCAN": 0.013, "PBEsol": 0.013}, "spin_in_its_sphere_in_HSE06": {"s": 0.001, "p": 0.003}, "isotropic_a_MHz": {"HSE06": -7.37, "DD-PBE0": -7.25, "r²SCAN": -8.7, "PBEsol": -8.13}, "core's_part_of_a_in_HSE06_MHz": 0.45, "axial_b_MHz": {"HSE06": -0.93, "DD-PBE0": -0.93, "r²SCAN": -1.03, "PBEsol": -0.87}, "principal_values_in_HSE06_MHz": [-9.23, -6.45, -6.43], "axis_of_b_in_HSE06": "0.45 0.25 0.86", "quadrupole_coupling_eQVzz/h_MHz": {"HSE06": -7.49, "DD-PBE0": -7.52, "r²SCAN": -7.23, "PBEsol": -7.25}, "η_in_HSE06": 0.63}], "agreement_between_methods": {"about": "Each is against HSE06. The overlap is 1 − Σ|s − s′|/Σ(|s| + |s′|) over all atoms, and is 1 where their spins are the same. The counts and the mean are over the shells above that have a principal value of 5 MHz or more in HSE06, and the mean is of the changes' sizes, in the principal value whose axis lies nearest to that of HSE06's largest.", "DD-PBE0": {"overlap_of_the_atoms'_spins": 0.99, "shells_with_the_same_sign_of_a": "7 of 7", "same_strongest_shell": true, "mean_change_in_the_largest_principal_value_percent": 3}, "r²SCAN": {"overlap_of_the_atoms'_spins": 0.98, "shells_with_the_same_sign_of_a": "7 of 7", "same_strongest_shell": true, "mean_change_in_the_largest_principal_value_percent": 9}, "PBEsol": {"overlap_of_the_atoms'_spins": 0.94, "shells_with_the_same_sign_of_a": "7 of 7", "same_strongest_shell": true, "mean_change_in_the_largest_principal_value_percent": 12}}, "host_crystal": {"space_group": "P3_121", "primitive_cell_Å": ["4.9873 0.0000 0.0000", "-2.4936 4.3191 0.0000", "0.0000 0.0000 5.6746"], "supercell_matrix": [[0, 1, -2], [2, -1, 0], [-3, -2, 0]], "nearest_image_Å": 12.4}, "run_times": ["a rough start in PBEsol or PBEsol+U, an HSE06 relaxation, and the couplings in HSE06 and then in the three other methods, in VASP (125 atoms): 6,234 s on 16 vCPUs (AMD EPYC)."]}